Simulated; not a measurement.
{"formula": "NaTcCl5", "space_group": "C2/c", "property": "relaxed structure and formation energy", "method": {"name": "r²SCAN+rVV10", "program": "dft"}, "notes": ["The hull is built from a list of measured and predicted phases of these elements, in the same method. Most of those were relaxed by a learned potential and then loosely by DFT, which in a few left the potential's cell as it was.", "In our tests the cohesive energies of 22 transition metals missed by 0.4 eV per atom on average, and a compound carries its elements' errors in proportion.", "The density takes Tc's mass number as 98.", "A label such as Cl1 counts that element's sites, in the structure's order.", "The formation energy is relative to bcc Na, hcp Tc and Cl₂ molecules.", "Our list of phases has no other structure of this formula, so none was compared.", "Technetium has no stable isotope, so this crystal is radioactive.", "Its gap is called direct or indirect in the zone of the magnetic cell, which is twice as large as the crystal's primitive cell and folds its bands.", "Without a U, the gap in r²SCAN+rVV10 of a compound with moments on an open d shell can be several times too narrow.", "r²SCAN+rVV10 can choose the wrong magnetic order, or give one to a crystal that really has none."], "caution": "Some of these results are doubtful; see the notes after them.", "structure": {"cell": {"a": 7.421, "b": 10.889, "c": 8.646, "beta": 106.81}, "sites": [["Na", "4e", 0, 0.4007, 0.25], ["Tc", "4a", 0, 0, 0], ["Cl", "4e", 0, 0.0991, 0.25], ["Cl", "8f", 0.1326, 0.1809, 0.6245], ["Cl", "8f", 0.197, 0.4206, 0.9673]], "relaxed_in": "r²SCAN+rVV10", "before_relaxation": {"source": "a calculated one from the Alexandria database", "space_group": "C2/c", "cell": {"a": 7.234, "b": 13.053, "c": 8.859, "beta": 103.46}, "sites": [["Na", "4e", 0, 0.4437, 0.25], ["Tc", "4a", 0, 0, 0], ["Cl", "4e", 0, 0.0788, 0.25], ["Cl", "8f", 0.152, 0.149, 0.6123], ["Cl", "8f", 0.2011, 0.4212, 0.9827]]}}, "values": {"formation_energy_eV_per_atom": -1.337, "energy_above_hull_meV_per_atom": 48, "cohesive_energy_eV_per_atom": 3.39, "band_gap_eV": 1.29, "gap_is_direct": false, "least_direct_gap_eV": 1.49, "density_g_per_cm3": 2.96, "volume_Å3_per_atom": 23.89, "magnetic_order": "antiferromagnetic", "kind_of_order_is_decided_in_this_method": true, "net_moment_μB_per_formula_unit": 0.0, "dimensions_of_bonding": 3, "is_polar": false, "nearest_neighbours_Å": {"Tc–Cl": 2.32, "Na–Cl": 2.77}, "neighbours": {"Na": "7 Cl (4 at 2.77 to 2.80 and 3 at 3.20 to 3.28 Å) [2 more Cl at 3.92 Å]", "Tc": "6 Cl (2 at 2.32, 2 at 2.35 and 2 at 2.42 Å) [TcCl₆ octahedron, angles 86 to 94°]", "Cl1": "2 Tc at 2.42 Å (127° apart) and 1 Na at 3.28 Å", "Cl2": "1 Tc at 2.32 Å and 1 Na at 2.77 Å", "Cl3": "1 Tc at 2.35 Å and 2 Na at 2.80 and 3.20 Å"}, "shortest_distances_of_other_pairs_Å": {"Na–Tc": 3.87}, "lowest_mixture_of_other_formulas": [{"formula": "Na2TcCl6", "space_group": "P2_1/c", "share_of_atoms": 0.643, "formation_energy_eV_per_atom": -1.577, "structure_is_from": "Alexandria"}, {"formula": "TcCl4", "space_group": "Pbca", "share_of_atoms": 0.357, "formation_energy_eV_per_atom": -1.039, "structure_is_from": "the Materials Project"}], "energy_above_that_mixture_meV_per_atom": 48}, "notes_on_the_results": {"notes": ["DFT reaches this structure both by itself and after a learned potential has taken the relaxation's first steps. No distortion of lower symmetry was looked for, except any that an order of spins or orbitals brings, so the crystal may be unstable against one.", "The crystal's relaxation moved far from the starting structure.", "Through its 7 Cl, Na shares edges with 2 Na and 2 Tc, and corners with 4 Tc. Through its 6 Cl, Tc shares edges with 2 Na, and corners with 4 Na and 2 Tc (Tc–Cl–Tc 127°).", "The crystal's strongest bonds, judged by their lengths, formed layers before its relaxation, and now form a three-dimensional network. A bond that joins them, Na–Cl, has shortened from 4.76 to 3.28 Å."], "on_the_method": {"known_error": "On compounds with a large volume per atom in our tests, it missed measured formation enthalpies by 0.06 eV per atom and volumes by 1.7% on average. Its competing phases and elements may have used any of our builds. Put on one zero, their energies agreed within 0.13 meV per atom in nine of ten, but about one magnetic run in fifty ended in another state."}}, "run_times": {"relaxation_and_ground_state": ["The learned potential PET-MAD, first guess at the structure, which DFT may not use (14 atoms): 15 s on 4 vCPUs (AMD EPYC).", "r²SCAN+rVV10 single point, 8 runs (14 atoms): from 7 s (18 k-points, spin-polarised, light settings) to 24 s (24 k-points, spin-polarised) on 4 vCPUs, summing to 98 s.", "r²SCAN+rVV10 single point, 12 runs (spin-polarised, light settings): from 6 s (28 atoms, 12 k-points) to 31 s (28 atoms, 32 k-points) on 16 vCPUs (Intel Xeon), summing to 2.9 min.", "r²SCAN+rVV10 relaxation, 5 runs (spin-polarised): from 6 s (14 atoms, 18 k-points, 2 steps) to 37 s (14 atoms, 63 k-points, 8 steps) on 16 vCPUs (Intel Xeon), summing to 2.1 min.", "r²SCAN+rVV10 single point with band energies, 3 runs (28 atoms, 60 k-points, spin-polarised): from 31 s (bands at 20 k-points) to 82 s (bands at 68 k-points) on 16 vCPUs, summing to 3.1 min.", "Together these used 2.3 vCPU-hours."]}}